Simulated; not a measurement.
{"formula": "Sr3Cu3(PO4)4", "space_group": "P2_1/c", "property": "Bader charges", "method": {"name": "r²SCAN+U (U = 3 eV on Cu), with Bader's analysis of the density", "program": "our DFT code", "known_error": "In our tests on over 100 crystals, our DFT code's and VASP's mean charges of an element differed by 0.01 e in the median, and by about 0.3 e at most, in perchlorates, where our DFT code's match a calculation with all the electrons."}, "notes": ["Sites are numbered by element in the order of the structure's list, and are given only where an element's atoms differ by 0.05 e or more.", "A Bader charge is not an oxidation state: in a salt it's usually smaller, and in an alloy it also counts how the atoms share the space.", "Our own script averages the atoms' charges, and gives any maximum of the density on a bond between two like atoms of a non-metal or metalloid to those atoms.", "The remaining notes are on the crystal's structure and ground state.", "In our tests on ten oxides and oxychlorides of divalent Cu, the gap in r²SCAN with a U missed measured ones by 0.4 eV on average, and was from 1.0 too narrow to 0.4 too wide.", "r²SCAN+U can choose the wrong magnetic order, or give one to a crystal that really has none."], "caution": "The crystal's structure or ground state is in some doubt; see the notes after the results.", "structure": {"cell": {"a": 9.234, "b": 4.944, "c": 17.363, "beta": 119.93}, "sites": [["Sr", "2a", 0, 0, 0], ["Sr", "4e", 0.3068, 0.0354, 0.2638], ["Cu", "2d", 0.5, 0, 0.5], ["Cu", "4e", 0.2037, 0.5315, 0.3788], ["P", "4e", 0.0313, 0.5225, 0.1633], ["P", "4e", 0.4389, 0.5107, 0.5874], ["O", "4e", 0.0205, 0.6705, 0.6438], ["O", "4e", 0.0916, 0.1323, 0.6091], ["O", "4e", 0.1393, 0.5742, 0.8513], ["O", "4e", 0.1719, 0.0185, 0.7622], ["O", "4e", 0.2693, 0.564, 0.5038], ["O", "4e", 0.4266, 0.191, 0.9187], ["O", "4e", 0.4356, 0.587, 0.6711], ["O", "4e", 0.4946, 0.2126, 0.5927]], "relaxed_in": "r²SCAN+U (U = 3 eV on Cu)", "starting_structure": "a calculated one from the Materials Project"}, "values": {"mean_charges_e": {"Sr": 1.7, "Cu": 1.3, "P": 3.87, "O": -1.53}, "charges_of_unlike_sites_e": {"O1": -1.56, "O2": -1.58, "O3": -1.52, "O4": -1.51, "O5": -1.52, "O6": -1.47, "O7": -1.58, "O8": -1.5}, "mean_basin_volumes_Å3": {"Sr": 17.3, "Cu": 10.0, "P": 2.8, "O": 15.5}}, "ground_state": {"method": "r²SCAN+U", "program": "our DFT code", "energy_above_hull_meV_per_atom": 0, "magnetic_order": "ferrimagnetic", "kind_of_order_is_decided_in_this_method": false}, "notes_on_the_results": {"notes": ["The remaining notes are on the crystal's structure and ground state.", "The magnetic order is undecided, since the lowest states are too close to rank with confidence."]}, "run_times": {"this_property": ["Our DFT code, r²SCAN+U single point with Bader charges (52 atoms, 60 k-points, spin-polarised): 2.3 min on 16 vCPUs (AMD EPYC)."]}}